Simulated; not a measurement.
{"formula": "La2MgCrO6", "space_group": "C2/m", "property": "orbital make-up of the electronic states", "method": {"name": "r²SCAN+U (U = 1 eV on Cr), with Löwdin's projections of the states", "program": "our DFT code", "known_error": "In our tests on eleven compounds of Cr to Ni, VASP's U, which acts on other orbitals than our DFT code's, gave the d states 1 to 9 points more of the valence edge, in one made the lowest empty state another band's, and moved the d states' centre up by up to 0.4 eV and the anion's p down by up to 0.6 in the five where those were compared, while another choice of orbitals often changes a share by 10 to 60% of itself."}, "notes": ["Our DFT code projects the states on free atoms' orbitals, made orthogonal by Löwdin's method, and our own script averages over energy, so counts and shares are approximate.", "A shell's centre is the mean energy of the middle 80% of its filled states, over all its element's atoms, and its marks are the means around their 10% and 90% points. Its count includes its share of the bonds, so a formally empty shell has one too.", "What a shell has below the lowest energy that is counted, as in the 2s bands of N, O and F, is left out, so its count can be short.", "Energies are from the valence-band top, and states are counted down to −12 eV. A shell may have gaps between its marks, so its centre is a mean and needn't be a level. Weight in a distant band can pull a mark far out, and the centre too.", "The U lowers the filled states of the shell that it acts on and raises the empty ones, so these figures depend on its size.", "The shares of the highest filled and the lowest empty state are means over any states that are degenerate with them. Those within 0.3 eV can differ, since a flatter band nearby can outweigh that state.", "The rest of the states lies in shells that aren't named, such as most elements' outer s, or in no orbital, as between the atoms. Most metals' empty p shells aren't projected on, so their neighbours' counts and shares take in part of that weight.", "The d shell of La is wide enough to take in part of the neighbours' states, so its weight in the filled states can be too high.", "The f shell of La is empty in the free atom, so its count is mixed in from other states, and its weight in the filled states depends much on the projection.", "The remaining notes are on the crystal's structure and ground state.", "r²SCAN+U can choose the wrong magnetic order, or give one to a crystal that really has none."], "caution": "The crystal's structure or ground state is in some doubt; see the notes after the results.", "values": {"filled_shells": {"La 5d": {"electrons_per_atom": 1.1, "centre_eV": -3.09, "lower_mark_eV": -4.7, "upper_mark_eV": -1.2}, "La 4f": {"electrons_per_atom": 0.2, "centre_eV": -2.17, "lower_mark_eV": -4.1, "upper_mark_eV": -1.0}, "Cr 3d": {"electrons_per_atom": 3.9, "centre_eV": -3.1, "lower_mark_eV": -4.9, "upper_mark_eV": -0.2}, "O 2p": {"electrons_per_atom": 4.9, "centre_eV": -2.62, "lower_mark_eV": -4.6, "upper_mark_eV": -1.0}}, "shares_within_0.3_eV_of_the_valence_band_top_percent": {"Cr 3d": 47, "O 2p": 44, "La 5d": 4, "La 4f": 1, "the rest": 4}, "shares_within_0.3_eV_of_the_conduction_band_bottom_percent": {"Cr 3d": 68, "O 2p": 23, "La 5d": 5, "La 4f": 1, "the rest": 4}, "shares_of_the_highest_filled_state_percent": {"O 2p": 52, "Cr 3d": 42, "La 4f": 1, "La 5d": 1, "the rest": 3}, "shares_of_the_lowest_empty_state_percent": {"Cr 3d": 71, "O 2p": 19, "La 5d": 6, "La 4f": 1, "the rest": 4}}, "structure": {"cell": {"a": 9.568, "b": 5.434, "c": 5.515, "beta": 124.71}, "sites": [["La", "4i", 0.2502, 0, 0.7461], ["Mg", "2a", 0, 0, 0], ["Cr", "2d", 0, 0.5, 0.5], ["O", "4i", 0.2559, 0, 0.1812], ["O", "8j", 0.0397, 0.2575, 0.301]], "relaxed_in": "r²SCAN+U (U = 1 eV on Cr)", "starting_structure": "a calculated one from the Alexandria database"}, "ground_state": {"method": "r²SCAN+U", "program": "our DFT code", "energy_above_hull_meV_per_atom": 0, "magnetic_order": "antiferromagnetic"}, "notes_on_the_results": {"notes": ["The remaining notes are on the crystal's structure and ground state.", "The electrons with a U may settle in several states, and this is the lowest that a search found in this cell.", "In our tests on oxides of tetravalent or pentavalent Cr, so narrow a gap in r²SCAN with a U was typically a quarter of HSE06's. So it may be several times too narrow, though the only one that we could set against measurement was too wide."]}, "run_times": {"this_property": ["Our DFT code, r²SCAN+U single point with density of states (20 atoms, 144 k-points, 700-point k-mesh for the density of states, spin-polarised): 86 s on 16 vCPUs (AMD EPYC)."]}}